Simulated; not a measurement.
{"formula": "Ag2O", "space_group": "Cmcm", "property": "electric field gradients and quadrupole couplings", "method": {"name": "r²SCAN", "program": "dft", "known_error": "In our tests on 74 crystals, 83 quadrupole couplings of various elements lay typically 10% from the measured ones, and within 25% four times in five, though small ones can be far off."}, "notes": ["The gradients are for atoms at rest. Vzz is the tensor's principal value of largest size. A coupling is the size of eQVzz/h, for the isotope's tabulated quadrupole moment Q (Stone, IAEA, INDC(NDS)-0833, 2021). A site's number counts its element's sites in the structure's order.", "The remaining notes are on the crystal's structure and ground state.", "r²SCAN puts Cu's and Ag's filled d levels too high, so such a compound's gap is typically 0.8 to 1.5 eV too narrow, and can close."], "structure": {"cell": {"a": 4.432, "b": 5.726, "c": 7.445}, "sites": [["Ag", "4a", 0, 0, 0], ["Ag", "4c", 0, 0.3985, 0.25], ["O", "4c", 0, 0.8259, 0.25]], "relaxed_in": "r²SCAN", "starting_structure": "a calculated one from the Open Quantum Materials Database"}, "values": {"sites": {"Ag1": {"Vzz_1e21_V_per_m2": -16.5, "asymmetry": 0.09}, "Ag2": {"Vzz_1e21_V_per_m2": 12.5, "asymmetry": 0.65}, "O": {"Vzz_1e21_V_per_m2": -2.53, "asymmetry": 0.28, "Vzz_axis": "along b", "isotope": "17O", "quadrupole_coupling_size_MHz": 1.57, "highest_NQR_line_MHz": 0.463}}}, "ground_state": {"method": "r²SCAN", "program": "dft", "energy_above_hull_meV_per_atom": 29, "magnetic_order": "none"}, "notes_on_the_results": {"notes": ["By Löwdin's projections, O's p orbital along the axis of Vzz holds 1.73 electrons, and the two across it 1.67 each on average. These counts move charge from anions to cations, so they compare only between sites with like neighbours, and to about 0.03 electron. In our tests an imbalance of under 0.2 electron followed the gradient poorly.", "The remaining notes are on the crystal's structure and ground state.", "The crystal lies 29 meV per atom above another structure of this formula, a measured one (COD 1010486) in space group Pn-3m."]}, "run_times": {"this_property": ["r²SCAN single point with electric field gradients (6 atoms, 400 k-points): 11 s on 4 vCPUs (Intel Xeon).", "r²SCAN single point (6 atoms, 400 k-points): 15 s on 4 vCPUs (Intel Xeon).", "Together these used 1.7 vCPU-minutes."]}}